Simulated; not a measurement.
{"formula": "LaVGe3", "space_group": "P6_3/mmc", "property": "electric field gradients and quadrupole couplings", "method": {"name": "r²SCAN", "program": "dft", "known_error": "In our tests on 74 crystals, none a known magnet or with a U, 83 quadrupole couplings lay typically 10% from the measured ones, but small ones can be far off, and in four salts with nearly degenerate d orbitals Fe's Mössbauer splittings were mostly 1.6 to 3 times too large."}, "notes": ["The gradients are for atoms at rest. Vzz is the tensor's principal value of largest size. A coupling is the size of eQVzz/h, for the isotope's tabulated quadrupole moment Q (Stone, IAEA, INDC(NDS)-0833, 2021).", "The gradients are those of the magnetic state, whose order, uneven filling of the orbitals or slight distortion can give a site a gradient or an asymmetry that the structure's symmetry forbids. Where it makes a site's atoms differ, the largest is given. An NQR line leaves out the hyperfine field of that order, which would split it.", "The remaining notes are on the crystal's structure and ground state.", "r²SCAN can give a metal moments that are too large, or that the real one lacks, and can choose the wrong order."], "caution": "Some of these results are doubtful; see the notes after them.", "structure": {"cell": {"a": 6.26, "c": 5.815}, "sites": [["La", "2c", "1/3", "2/3", 0.25], ["V", "2a", 0, 0, 0], ["Ge", "6h", 0.803, 0.606, 0.25]], "relaxed_in": "r²SCAN", "starting_structure": "a calculated one from the Materials Project"}, "values": {"sites": {"La": {"Vzz_1e21_V_per_m2": 0.59, "asymmetry": 0.0, "isotope": "139La", "quadrupole_coupling_size_MHz": 2.92, "highest_NQR_line_MHz": 0.627}, "V": {"Vzz_1e21_V_per_m2": -0.56, "asymmetry": 0.0, "Vzz_axis": "along c", "isotope": "51V", "quadrupole_coupling_size_MHz": 0.704, "highest_NQR_line_MHz": 0.151}, "Ge": {"Vzz_1e21_V_per_m2": 3.04, "asymmetry": 0.83, "isotope": "73Ge", "quadrupole_coupling_size_MHz": 14.4, "highest_NQR_line_MHz": 2.26}}}, "ground_state": {"method": "r²SCAN", "program": "dft", "energy_above_hull_meV_per_atom": 0, "magnetic_order": "antiferromagnetic"}, "notes_on_the_results": {"notes": ["By Löwdin's projections, V's d orbitals hold 4.00 electrons, and dxy + dx²−y² − (dxz + dyz)/2 − dz² is +0.06, with z along the axis of Vzz. These counts move charge from anions to cations, so they compare only between sites with like neighbours, and to about 0.03 electron. A positive imbalance makes Vzz more positive, but uneven p orbitals, which aren't counted, often outweigh it.", "At La and Ge, a coarser mesh of k-points may change the gradient by up to a quarter, or by 0.04 × 10²¹ V/m² where it is small.", "Where the asymmetry is near 1, Vzz's sign and axis say little."]}, "run_times": {"this_property": ["r²SCAN single point with electric field gradients, 2 runs (10 atoms, spin-polarised): 66 s (1,100 k-points) and 98 s (2,366 k-points) on 16 vCPUs (AMD EPYC).", "r²SCAN single point (10 atoms, 576 k-points, spin-polarised): 15 s on 16 vCPUs (AMD EPYC).", "Together these used 48 vCPU-minutes."]}}